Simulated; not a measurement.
{"formula": "ScMgRu4Ga2", "space_group": "P4/mmm", "property": "optical response and colour of a metal", "method": {"name": "r²SCAN", "program": "dft", "known_error": "In our tests on 21 metals, its reflectance near 633 nm missed the measured one by 4 percentage points in the median, but by 19 to 28 in copper, TiN and AuAl₂, and in an earlier test by 38 in VN."}, "notes": ["The spectrum is that of independent particles, without local fields or spin–orbit coupling. The free electrons' damping isn't calculated, but taken as 0.1 eV. The transitions between bands are smeared by 0.1 eV, and their lifetimes, which would smooth peaks and dips, are left out.", "A reflectance is a flat surface's at normal incidence, and the colour is that of its mirror reflection in daylight. They and ε are means over polarisations. The film is free-standing and has that mean ε, and the sunlight is AM1.5G. The sphere is far smaller than the wavelength, and a value for a range is a mean over photon energy. The dip is the lowest clear local minimum from 390 to 750 nm, and its place is only rough.", "These are the figures of the magnetic order that is given, and can change much with that order. The plasma energy and colour can be far off if the moments are false.", "The lowest plasmon is taken as the first energy at which ε₁ rises through zero with an ε₂ under 2, or under 5 if that zero is sharp. The strongest peak of energy loss can lie far higher. Over 8 eV ε₁ often grazes zero, so the plasmon can be many eV wide, and another zero could have counted. Its energy hasn't been tested against measurement."], "caution": "The crystal's structure or ground state is in some doubt; see the notes after the results.", "values": {"unscreened_plasma_energy_of_free_electrons_eV": 5.29, "least_unscreened_plasma_energy_over_polarisations_eV": 5.22, "polarisation_of_plasmon_and_onset": "none, as they are those of the mean ε", "lowest_plasmon_eV": 18.97, "interband_onset_eV": null, "reflectance_percent": {"450 nm": 42, "550 nm": 36, "633 nm": 46, "650 nm": 51}, "permittivity_at_633_nm": {"ε1": -2.4, "ε2": 7.3}, "dip_in_reflectance": {"wavelength_nm": 570, "reflectance_percent": 35}, "interband_ε2": {"0.5 eV": 112, "0.75 eV": 49, "1 eV": 25, "1.25 eV": 16, "1.5 eV": 10, "2 eV": 7.0, "3 eV": 11, "5 eV": 8.4}, "plasmonic_quality_−ε1/ε2_at_633_nm": 0.32, "colour_CIELAB": {"L*": 68, "a*": 5, "b*": -4, "C*": 6}, "sunlight_absorbed_by_an_opaque_piece_percent": 37, "daylight_through_a_10_nm_film_percent": 42, "width_of_hyperbolic_range_eV": 0.0, "absorption_of_a_small_sphere_in_water_um2_per_um3": {"400 to 700 nm": 20, "700 to 1350 nm": 5.8}, "mean_interband_ε2_from_800_to_2500_nm": 35}, "structure": {"cell": {"a": 4.359, "c": 6.098}, "sites": [["Sc", "1a", 0, 0, 0], ["Mg", "1d", 0.5, 0.5, 0.5], ["Ru", "4i", 0, 0.5, 0.2588], ["Ga", "1b", 0, 0, 0.5], ["Ga", "1c", 0.5, 0.5, 0]], "relaxed_in": "r²SCAN", "starting_structure": "a calculated one from the Open Quantum Materials Database"}, "ground_state": {"method": "r²SCAN", "program": "dft", "energy_above_hull_meV_per_atom": 117, "magnetic_order": "ferromagnetic", "kind_of_order_is_decided_in_this_method": false}, "notes_on_the_results": {"notes": ["The free electrons' plasma energy is 5.29 eV (5.3 across c and 5.2 along c). The mean ε₁ first rises through zero at 2.05 eV, but with an ε₂ of 7.5 that is too damped to count as a plasmon. The lowest zero that is sharp, or has little loss, is the plasmon at 18.97 eV.", "Up to 8 eV, the mean ε₂ of the transitions between bands has a local peak of 15 at 3.6 eV. It is already over 1 at 0.3 eV, the lowest energy that is looked at, so no onset is given. A clear window, in which it stays under 1 just above the plasmon, is looked for only where the plasmon lies under 5 eV.", "At 633 nm, by axis, ε is −1.3 + 7.7i across c and −4.6 + 6.5i along c. Depending on the polarisation, it reflects 42% across c and 55% along c, a contrast of 13 points.", "Between 0.5 and 5 eV, a small sphere of it in water absorbs with its most prominent peak at 1.96 eV, where its cross-section for each volume is 27 μm² per μm³ and ε is −4.5 + 6.5i for the polarisation that absorbs most. By 5 eV that cross-section has risen further, to 59. The sphere's plasmon needs ε₁ near −3.5 and a small ε₂.", "From 5.02 eV to 5.33 eV, ε₁ is negative for one polarisation and positive for another, and that is the widest of several such stretches. But to count as hyperbolic it has to be larger in size than ε₂ in both, and no such range is 0.05 eV wide. Within that stretch it comes nearest at 5.20 eV, where ε is −1.5 + 7.8i across c and 1.4 + 9.7i along c.", "The remaining notes are on the crystal's structure and ground state.", "The magnetic order is undecided, since the lowest states are too close to rank with confidence. DFT often gives a metal weak moments that the real one lacks, so this one's may not be real.", "The ground state leaves out spin–orbit coupling, which is strong on Ru, and can change or remove the moments, and with them the order and any gap."]}, "run_times": {"this_property": ["r²SCAN single point with independent-particle optics (8 atoms, 768 k-points, 384-point k-mesh for the optics, 120 bands, k·p interpolation between the k-points, spin-polarised): 2.6 min on 4 vCPUs (Intel Xeon)."]}}